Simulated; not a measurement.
{"formula": "Hf3Ru4P4", "space_group": "Immm", "property": "orbital make-up of the electronic states", "method": {"name": "r²SCAN, with Löwdin's projections of the states", "program": "our DFT code", "known_error": "In our tests on 61 crystals, our DFT code and VASP agreed within 0.05 eV on a centre and 1 point on a share nine times in ten, but another choice of orbitals often changes a share by 10 to 60% of itself, and typically moves a centre by 0.1 eV, or by 0.3 for an early metal's d and 0.7 for a metal's p."}, "notes": ["Our DFT code projects the states on free atoms' orbitals, made orthogonal by Löwdin's method, and our own script averages over energy, so counts and shares are approximate.", "A shell's centre is the mean energy of the middle 80% of its filled states, over all its element's atoms, and its marks are the means around their 10% and 90% points. Its count includes its share of the bonds, so a formally empty shell has one too.", "Energies are from the Fermi level, and states are counted down to −12 eV, or −17 for Hf 5d and P 3p. A shell may have gaps between its marks, so its centre is a mean and needn't be a level. Weight in a distant band can pull a mark far out, and the centre too.", "Densities of states are of both spins, and are converged to about 5%, except beside narrow peaks and in dips. Those at the Fermi level are averaged over about 0.1 eV, so beside a steep edge they take in its tail.", "The rest of the states lies in shells that aren't named, such as most elements' outer s, or in no orbital, as between the atoms. Most metals' empty p shells aren't projected on, so their neighbours' counts and shares take in part of that weight.", "These states are calculated without spin–orbit coupling, which would split Hf 5d."], "values": {"filled_shells": {"Hf 5d": {"electrons_per_atom": 3.1, "centre_eV": -3.31, "lower_mark_eV": null, "upper_mark_eV": -0.6}, "Ru 4d": {"electrons_per_atom": 7.3, "centre_eV": -3.1, "lower_mark_eV": -6.2, "upper_mark_eV": -0.8}, "P 3p": {"electrons_per_atom": 3.5, "centre_eV": -5.36, "lower_mark_eV": -7.2, "upper_mark_eV": -2.2}}, "states_at_the_fermi_level_per_eV_per_atom": 0.41, "mean_states_per_eV_per_atom_in_ranges_from_the_fermi_level": {"−1.5 to 0 eV": 0.64, "−0.3 to 0 eV": 0.45, "0 to 0.3 eV": 0.43, "0 to 1.5 eV": 0.45}, "shares_at_the_fermi_level_percent": {"Ru 4d": 51, "Hf 5d": 30, "P 3p": 12, "the rest": 8}, "states_at_the_fermi_level_per_eV_per_atom_of_its_element": {"Hf 5d": 0.45, "Ru 4d": 0.58, "P 3p": 0.13}}, "structure": {"cell": {"a": 3.785, "b": 6.847, "c": 12.557}, "sites": [["Hf", "2a", 0, 0, 0], ["Hf", "4j", 0.5, 0, 0.3814], ["Ru", "8l", 0, 0.2982, 0.3268], ["P", "4h", 0, 0.2042, 0.5], ["P", "4i", 0, 0, 0.2206]], "relaxed_in": "r²SCAN", "starting_structure": "a calculated one from the Alexandria database"}, "ground_state": {"method": "r²SCAN", "program": "our DFT code", "energy_above_hull_meV_per_atom": 66, "magnetic_order": "none"}, "notes_on_the_results": {"notes": ["Part of Hf 5d lies far down, among the s bands, which pull its lower mark down to −8.9 eV, so that isn't given as a value.", "Within 1.5 eV of the Fermi level the density of states, per eV and atom and averaged over about 0.1 eV, is highest (0.87) at −1.20 eV. Within 1.5 eV of the Fermi level it is lowest (0.34) at +0.50 eV."]}, "run_times": {"this_property": ["Our DFT code, r²SCAN single point with density of states (11 atoms, 10×10×10 k-mesh, 18×18×18 k-mesh for the density of states): 47 s on 16 vCPUs (AMD EPYC)."]}}